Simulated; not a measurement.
{"formula": "LaHS", "space_group": "P6_3/mmc", "property": "refractive index and optical absorption", "method": {"name": "r²SCAN by independent particles, moved to HSE06's gap, without excitons, local fields, phonons or spin–orbit coupling", "program": "dft", "known_error": "In our tests on 54 crystals with direct gaps over 1.2 eV, it missed the refractive index measured below the gap by 3% on average, while Abbe numbers were about a quarter too high, and absorption near the edge was often only half the measured."}, "notes": ["r²SCAN misplaces the f levels of La, so the transitions from or to them are unreliable.", "The onsets share the error of HSE06's gap. In our tests on 150 semiconductors to which it gave 1 to 4 eV, HSE06 missed the measured gap by 0.3 eV on average, and was up to about 1 eV too narrow in ionic ones.", "The remaining notes are on the crystal's structure and ground state.", "The gap in r²SCAN is typically 20 to 30% too narrow, by our tests."], "caution": "The crystal's structure or ground state is in some doubt; see the notes after the results.", "structure": {"cell": {"a": 4.054, "c": 7.652}, "sites": [["La", "2c", "1/3", "2/3", 0.25], ["H", "2d", "1/3", "2/3", 0.75], ["S", "2a", 0, 0, 0]], "relaxed_in": "r²SCAN", "starting_structure": "a calculated one, made by putting other elements into a structure from the Materials Project or the Crystallography Open Database and relaxing it with the learned potential PET-OMat"}, "values": {"refractive_index_at_long_wavelengths": 2.53, "electronic_permittivity": 6.38, "refractive_index_at_589_nm": 2.66, "refractive_index_at_589_nm_by_polarisation": {"across c": 2.69, "along c": 2.62}, "birefringence_at_long_wavelengths": 0.061, "birefringence_at_589_nm": 0.062, "abbe_number": 15, "onset_of_direct_absorption_at_1_per_μm_eV": 3.59, "onset_above_band_gap_eV": 0.45, "onset_of_direct_absorption_at_10_per_μm_eV": 3.9, "direct_absorption_at_589_nm_per_μm": 0, "efficiency_of_an_ideal_solar_cell_0.5_μm_thick_by_direct_absorption_percent": 0.9}, "ground_state": {"method": "r²SCAN", "program": "dft", "energy_above_hull_meV_per_atom": 0, "magnetic_order": "none"}, "notes_on_the_results": {"notes": ["Every transition is moved up by 0.46 eV, which makes the least direct gap 3.16 eV, as in HSE06. That is also its band gap, to within 0.02 eV.", "The transition across r²SCAN's least direct gap, at Γ, is forbidden or nearly so: its Kane energy 2|p|²/m is under 0.01 eV. The first transition at that point whose mean Kane energy is 1 eV or more lies 0.64 eV higher.", "Direct absorption that is under 1 per μm, but can still matter in a thick piece, begins at the least direct gap of 3.16 eV.", "Some polarisation reaches 1 per μm at 3.50 eV, and at 3.78 eV all of them do, a spread of 0.29 eV. By axis, it is first reached at 3.78 eV across c and 3.50 eV along c.", "Up to 10 eV, the mean ε₂, smoothed by 0.1 eV, has peaks of 12 at 4.8 eV, 11 at 5.7 eV and 13 at 6.7 eV.", "Sunlight (AM1.5G) offers 1.2 mA/cm² above the band gap of 3.15 eV, of which a film 500 nm thick on a mirror, with no reflection at its front, absorbs 0.3. With only the radiative loss of a perfect absorber with that gap, a film's efficiency would be 0.9%.", "The remaining notes are on the crystal's structure and ground state.", "Learned potentials relaxed some other structures of this formula and put them higher, and DFT didn't calculate them, so one may still be lower."]}, "run_times": {"this_property": ["HSE06 single point with band energies, 2 runs (6 atoms, 108 k-points): 3 s (bands at 1 k-point) and 4 s (bands at 3 k-points) on 16 vCPUs (AMD EPYC 9R45).", "r²SCAN single point with independent-particle optics (6 atoms, 196 k-points, 65 bands, k·p interpolation between the k-points): 22 s on 4 vCPUs (AMD EPYC).", "r²SCAN single point with independent-particle optics (6 atoms, 196 k-points, 1 k-point for the optics, 36 empty bands): 5 s on 4 vCPUs (AMD EPYC).", "Together these used 3.7 vCPU-minutes."]}}